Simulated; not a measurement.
{"formula": "RhPS4", "space_group": "P-1", "property": "dielectric response", "method": {"name": "r²SCAN perturbation theory for the field, and r²SCAN+rVV10 finite displacements for the vibrations, at 0 K", "program": "dft", "known_error": "In our tests against measurements, in r²SCAN, electronic permittivities over 5, in transition metals' compounds, were typically 16% too high (12 crystals), and static ones under 20 in those compounds were 13% off (10, mostly measured at room temperature)."}, "notes": ["In our tests on crystals that have gaps under 1.5 eV and no Pb or Bi, the electronic permittivity was up to 40% off.", "The indices and the reflectance, at normal incidence, hold well below the gap and above the vibrations, and the polarisability is by Clausius and Mossotti's relation. A single permittivity is a mean over directions, and the single index and the reflectance follow from the mean electronic permittivity. The principal indices are listed lowest first, and the birefringence is their spread.", "Tensors have x along a and y in the plane of a and b, and a Born tensor is that of the atom at its site's listed position, with a row for each direction of the field. An element's sites are numbered in the structure's order.", "The listed frequencies are harmonic, at Γ and transverse, with each degenerate set given once. Stability away from Γ wasn't calculated.", "The remaining notes are on the crystal's structure and ground state.", "The gap in r²SCAN+rVV10 is typically 20 to 30% too narrow, by our tests."], "caution": "Some of these results are doubtful; see the notes after them.", "structure": {"cell": {"a": 5.853, "b": 6.547, "c": 6.853, "alpha": 94.74, "beta": 100.21, "gamma": 89.03}, "sites": [["Rh", "2i", 0.2281, 0.3879, 0.3859], ["P", "2i", 0.2944, 0.7308, 0.7339], ["S", "2i", 0.0581, 0.7283, 0.912], ["S", "2i", 0.0698, 0.7214, 0.457], ["S", "2i", 0.4329, 0.0853, 0.2534], ["S", "2i", 0.4613, 0.4455, 0.711]], "relaxed_in": "r²SCAN+rVV10", "starting_structure": "a calculated one from the Open Quantum Materials Database"}, "values": {"static_permittivity": 8.5, "electronic_permittivity": 7.06, "ionic_permittivity": 1.45, "refractive_index": 2.66, "principal_refractive_indices": [2.077, 2.567, 3.204], "birefringence": 1.127, "reflectance_below_the_gap": 0.205, "electronic_polarisability_Å3_per_formula_unit": 20.6, "static_permittivity_tensor": [[13.6, 0.15, 0.12], [0.15, 5.76, 1.54], [0.12, 1.54, 6.19]], "electronic_permittivity_tensor": [[10.3, 0.13, 0.12], [0.13, 5.29, 1.13], [0.12, 1.13, 5.62]], "born_charges_e": [{"site": "Rh", "mean": 0.72, "tensor": [[1.23, -0.43, 0.39], [-0.08, 0.37, 0.73], [0.13, 0.82, 0.56]]}, {"site": "P", "mean": 2.58, "tensor": [[5.07, 0.55, -0.44], [0.51, 1.25, 0.61], [-0.38, 0.61, 1.43]]}, {"site": "S1", "mean": -1.05, "tensor": [[-2.04, -0.26, -0.08], [-0.28, -0.06, -0.46], [0.03, -0.14, -1.06]]}, {"site": "S2", "mean": -0.63, "tensor": [[-1.17, 0.4, 0.22], [-0.01, -0.51, -0.13], [-0.05, -0.52, -0.21]]}, {"site": "S3", "mean": -1.04, "tensor": [[-1.95, 0.03, 0.31], [-0.15, -1.0, -0.25], [0.23, -0.58, -0.18]]}, {"site": "S4", "mean": -0.57, "tensor": [[-1.14, -0.29, -0.4], [0.01, -0.05, -0.5], [0.04, -0.19, -0.54]]}], "infrared_active_frequencies_cm-1": [91, 142, 196, 206, 237, 244, 251, 263, 277, 301, 333, 424, 492, 543, 629], "permittivity_that_each_adds": [0.12, 0.01, 0.04, 0.04, 0.16, 0.1, 0.53, 0.0, 0.07, 0.02, 0.0, 0.0, 0.03, 0.06, 0.27], "other_optical_frequencies_cm-1": [72, 121, 129, 147, 180, 186, 201, 221, 235, 258, 283, 297, 315, 329, 422, 497, 544, 636], "highest_polar_longitudinal_frequency_cm-1": 656}, "ground_state": {"method": "r²SCAN+rVV10", "program": "dft", "energy_above_hull_meV_per_atom": 81, "magnetic_order": "none"}, "notes_on_the_results": {"notes": ["The least direct gap is only 1.42 eV in r²SCAN+rVV10, whose gaps are usually too narrow, so the electronic permittivity and the figures that grow with it may be too large. In our tests r²SCAN's ε∞ was 7% above measurement in GaAs, but 29% in Cu₂O, whose band edge has d states.", "Of the 1.45 that the ions add to the mean permittivity, 0.53 comes from the vibration at 251 cm⁻¹ (kinetic energy 79% S and 14% Rh), 0.27 from that at 629 cm⁻¹ (61% P and 38% S) and 0.16 from that at 237 cm⁻¹ (77% S and 22% P). The lowest vibration that adds 0.1 or more is at 91 cm⁻¹ (89% S), and adds 0.12. The polar vibrations' mean frequency, weighted by what each adds and taken over inverse squares, is 214 cm⁻¹.", "The lowest optical vibration's kinetic energy is 68% S, 19% Rh and 12% P, and the highest one's 61% P and 39% S.", "The structure's symmetry forbids piezoelectricity.", "The remaining notes are on the crystal's structure and ground state.", "The crystal lies 81 meV per atom above another structure of this formula, one from our own calculations in space group C2/m."]}, "run_times": {"this_property": ["r²SCAN+rVV10 finite-difference Γ-point phonons with their ground state (12 atoms, 90 k-points): 81 s on 16 vCPUs (AMD EPYC).", "r²SCAN DFPT permittivity and Born charges with their ground state (12 atoms, 90 k-points, further k-points of its own for the field's response): 43 s on 16 vCPUs (Intel Xeon).", "Together these used 33 vCPU-minutes."]}}